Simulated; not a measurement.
{"formula": "SrTiIrO6", "space_group": "P312", "property": "refractive index and optical absorption", "method": {"name": "r²SCAN by independent particles, moved to HSE06's gap, without excitons, local fields, phonons or spin–orbit coupling", "program": "dft", "known_error": "We have no test on magnets, and in our tests on 54 other crystals with direct gaps over 1.2 eV, it missed the refractive index measured below the gap by 3% on average."}, "notes": ["Spin–orbit coupling, which is left out, may change the gap and this spectrum.", "The onsets share the error of HSE06's gap. In our one test on a magnet of a 4d or 5d metal HSE06's gap was about 2 eV wider than the measured one, and in 44 magnetic insulators of 3d metals it missed by 0.7 eV on average.", "The remaining notes are on the crystal's structure and ground state.", "With spin–orbit coupling a gap in r²SCAN is usually too narrow, so it needn't be nearer the real one than the gap without.", "The magnetic orders were compared without spin–orbit coupling, which is strong on Ir, and can change which is lowest.", "r²SCAN can choose the wrong magnetic order, or give one to a crystal that really has none."], "caution": "Some of these results are doubtful; see the notes after them.", "values": {"refractive_index_at_long_wavelengths": 2.37, "electronic_permittivity": 5.59, "refractive_index_at_589_nm": 2.83, "refractive_index_at_589_nm_by_polarisation": {"across c": 3.0, "along c": 2.46}, "birefringence_at_long_wavelengths": 0.308, "birefringence_at_589_nm": 0.697, "abbe_number": null, "onset_of_direct_absorption_at_1_per_μm_eV": 2.17, "onset_above_band_gap_eV": 0.08, "onset_of_direct_absorption_at_10_per_μm_eV": 2.29, "direct_absorption_at_589_nm_per_μm": 0, "efficiency_of_an_ideal_solar_cell_0.5_μm_thick_by_direct_absorption_percent": 18.2}, "structure": {"cell": {"a": 5.158, "c": 5.371}, "sites": [["Sr", "1a", 0, 0, 0], ["Ti", "1d", "1/3", "2/3", 0.5], ["Ir", "1f", "2/3", "1/3", 0.5], ["O", "6l", 0.3787, 0.0051, 0.6996]], "relaxed_in": "r²SCAN", "starting_structure": "a calculated one from the Alexandria database"}, "ground_state": {"method": "r²SCAN", "program": "dft", "energy_above_hull_meV_per_atom": 39, "magnetic_order": "antiferromagnetic", "kind_of_order_is_decided_in_this_method": false}, "notes_on_the_results": {"notes": ["Every transition is moved up by 1.19 eV, which makes the least direct gap 2.13 eV, as in HSE06. The band gap in HSE06 is 2.10 eV, and without phonons nothing is absorbed between the two.", "The transition across r²SCAN's least direct gap is forbidden or nearly so: its Kane energy 2|p|²/m is under 0.01 eV. No transition at that point up to 3.0 eV higher has a mean Kane energy of 1 eV.", "Some polarisation reaches 1 per μm at 2.14 eV, and at 2.27 eV all of them do, a spread of 0.13 eV. By axis, it is first reached at 2.16 eV across c and 2.25 eV along c.", "Up to 9 eV, the mean ε₂, smoothed, has 5 peaks, of which the lowest in energy and the most prominent are 4.7 at 2.6 eV, 6.4 at 3.8 eV, 4.4 at 6.1 eV and 6.8 at 8.7 eV.", "The mean index rises by 0.6205 from 656 to 486 nm, for an Abbe number of 3.0, which doesn't count, since the crystal absorbs at or near those wavelengths.", "Sunlight (AM1.5G) offers 12.5 mA/cm² above the band gap of 2.10 eV, of which a film 500 nm thick on a mirror, with no reflection at its front, absorbs 11.0. With only the radiative loss of a perfect absorber with that gap, a film's efficiency would be 18.2%. That is as uncertain as the absorption near the edge.", "The shift exceeds the gap that it corrects, so the strength of the absorption near the edge is uncertain. Where that absorption is strong, the index is uncertain too, even at long wavelengths. In a magnet one shift for all transitions is crude, and those within an ion's own shell, which colour many such crystals, are missing. Its magnetic order, with its orbitals, has less symmetry than the given structure, and so adds to any difference between polarisations. Domains, or warmth, would average that part out. If p, d or f levels of Ir form a band edge, spin–orbit coupling mixes them, which can brighten a weak or forbidden transition, though not one that parity forbids, and can shrink the spread between polarisations.", "The order of its spins splits polarisations that the given structure makes alike, so the spread of the onsets is unsure, and the birefringence may owe something to that order.", "The remaining notes are on the crystal's structure and ground state.", "The magnetic order is undecided, since the states that were compared may fill their orbitals differently.", "Without a U, the gap in r²SCAN of a compound with moments on an open d shell can be several times too narrow."]}, "run_times": {"this_property": ["HSE06 single point with band energies (18 atoms, 36 k-points, bands at 6 k-points, spin-polarised): 87 s on 16 vCPUs (AMD EPYC).", "r²SCAN single point with independent-particle optics, 2 runs (18 atoms, 175 k-points, spin-polarised): 44 s (1 k-point for the optics, 54 empty bands) and 8.8 min (84 empty bands) on 16 vCPUs (AMD EPYC).", "Together these used 2.9 vCPU-hours."]}}